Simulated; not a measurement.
{"series": "The Ga–Ni system (further candidates)", "what_changes": "the structure, and the share of Ni where the formulas differ", "about": "These values are gathered from the members' own records, and the series may have further members that aren't given here. A pair of members is compared in the methods that have both. The methods disagree on it if two put it in opposite orders, each by more than any stated margin, and it's otherwise too close to tell if one is within that margin. Signs are counted likewise. A percentage is null where the mean size is within the margin. Agreement between methods doesn't show that they're right.", "quantities": [{"quantity": "the mean ρλ at 295 K, in 1e-16 Ω m²", "methods_and_checks": ["Plane-wave PAW DFT, on perfect crystals, each at its functional's own 0 K lattice."], "members": [{"member": "Ni2Ga3 (space group P-3m1)", "note": "In HSE06 the program warned of a possible lower state, with a gap or unpaired spins, though true metals can get that warning too. A search of the primitive cell found none.", "r²SCAN": 13.3, "PBEsol": 12.9, "RPBE": 13.7, "r²SCAN with spin–orbit coupling": 13.3, "LAK": 14.0, "TASK": 13.5, "HSE06": 12.6}, {"member": "Ni5Ga3 (space group Cmmm)", "note": "In HSE06 the program warned of a possible lower state, with a gap or unpaired spins, though true metals can get that warning too. A search of the primitive cell found one 9.7 meV an atom lower, with moments of up to 0.68 µB. All other HSE06 values here are of the higher state. In HSE06 the lower one's mean ρλ is 10.8e-16 Ω m², or 0.833 times the higher one's. Hybrids tend to overstate metals' magnetism, and no finer mesh was tried, so the real crystal may have no such state.", "r²SCAN": 13.0, "PBEsol": 12.9, "RPBE": 13.4, "r²SCAN with spin–orbit coupling": 13.0, "LAK": 13.2, "TASK": 12.9, "HSE06": 13.0}], "agreement": {"margin": 0.05, "all methods": {"on_each_member's_sign": {"agree": 2, "disagree": 0}, "on_each_pair's_order": {"agree": 0, "disagree": 1}}, "PBEsol against r²SCAN": {"on_each_member's_sign": {"agree": 2, "disagree": 0}, "on_each_pair's_order": {"agree": 0, "disagree": 0, "too_close_to_tell": 1}, "mean_difference": -0.25, "mean_absolute_difference_as_percent_of_the_mean_size": 1.9, "mean_absolute_difference_in_changes_between_members_as_percent_of_their_mean_size": 100.0}, "RPBE against r²SCAN": {"on_each_member's_sign": {"agree": 2, "disagree": 0}, "on_each_pair's_order": {"agree": 1, "disagree": 0}, "mean_difference": 0.4, "mean_absolute_difference_as_percent_of_the_mean_size": 3.0, "mean_absolute_difference_in_changes_between_members_as_percent_of_their_mean_size": 0.0}, "r²SCAN with spin–orbit coupling against r²SCAN": {"on_each_member's_sign": {"agree": 2, "disagree": 0}, "on_each_pair's_order": {"agree": 1, "disagree": 0}, "mean_difference": 0.0, "mean_absolute_difference_as_percent_of_the_mean_size": 0.0, "mean_absolute_difference_in_changes_between_members_as_percent_of_their_mean_size": 0.0}, "LAK against r²SCAN": {"on_each_member's_sign": {"agree": 2, "disagree": 0}, "on_each_pair's_order": {"agree": 1, "disagree": 0}, "mean_difference": 0.45, "mean_absolute_difference_as_percent_of_the_mean_size": 3.4, "mean_absolute_difference_in_changes_between_members_as_percent_of_their_mean_size": 166.7}, "TASK against r²SCAN": {"on_each_member's_sign": {"agree": 2, "disagree": 0}, "on_each_pair's_order": {"agree": 1, "disagree": 0}, "mean_difference": 0.05, "mean_absolute_difference_as_percent_of_the_mean_size": 1.1, "mean_absolute_difference_in_changes_between_members_as_percent_of_their_mean_size": 100.0}, "HSE06 against r²SCAN": {"on_each_member's_sign": {"agree": 2, "disagree": 0}, "on_each_pair's_order": {"agree": 0, "disagree": 1}, "mean_difference": -0.35, "mean_absolute_difference_as_percent_of_the_mean_size": 2.7, "mean_absolute_difference_in_changes_between_members_as_percent_of_their_mean_size": 233.3}}}, {"quantity": "the bulk's mean phonon-limited resistivity at 295 K, in µΩ cm", "methods_and_checks": ["Plane-wave PAW DFT, on perfect crystals, each at its functional's own 0 K lattice. The linearised Boltzmann equation was solved with harmonic phonons and their couplings from density-functional perturbation theory. It leaves out thermal expansion, anharmonicity, defects, and scattering by other electrons or by spins. A mean resistivity is that of the mean conductivity. A mean free path is the Fermi surface's ρλ over the resistivity, unless it's weighted by the current. This method missed its lab check. At room temperature the main method differed from the measured phonon-limited resistivities of 10 compounds by a factor of 1.6 on average (7 too low). Studies of one compound can differ by 70%. It differed from 16 less certain values, most of which include defects' resistance, by a factor of 1.9 on average (15 too low)."], "members": [{"member": "Ni2Ga3 (space group P-3m1)", "r²SCAN": 6.82, "PBEsol": 7.07, "RPBE": 8.93}, {"member": "Ni5Ga3 (space group Cmmm)", "r²SCAN": 13.2, "PBEsol": 13.3, "RPBE": 16.1}], "agreement": {"margin": 0.05, "all methods": {"on_each_member's_sign": {"agree": 2, "disagree": 0}, "on_each_pair's_order": {"agree": 1, "disagree": 0}}, "PBEsol against r²SCAN": {"on_each_member's_sign": {"agree": 2, "disagree": 0}, "on_each_pair's_order": {"agree": 1, "disagree": 0}, "mean_difference": 0.175, "mean_absolute_difference_as_percent_of_the_mean_size": 1.7, "mean_absolute_difference_in_changes_between_members_as_percent_of_their_mean_size": 2.4}, "RPBE against r²SCAN": {"on_each_member's_sign": {"agree": 2, "disagree": 0}, "on_each_pair's_order": {"agree": 1, "disagree": 0}, "mean_difference": 2.51, "mean_absolute_difference_as_percent_of_the_mean_size": 25.0, "mean_absolute_difference_in_changes_between_members_as_percent_of_their_mean_size": 12.4}}}, {"quantity": "the mean resistivity of a 10 nm square line with diffuse walls at 295 K, in µΩ cm", "methods_and_checks": ["Plane-wave PAW DFT, on perfect crystals, each at its functional's own 0 K lattice. Each film or square line is a flawless single crystal at 295 K, with the bulk's bands, and with walls that are assumed to scatter every electron diffusely. Grain boundaries, liners, surface states and confinement are left out, so the narrowest widths only show that model's limit. It's solved in the relaxation-time approximation, in which each state takes the transport time of the nearest patch of the Fermi surface in the bulk's full Boltzmann solution for scattering by phonons. A mean is over 192 evenly spread orientations, as for long grains in series. This model passed its lab check on elemental metals' films. With diffuse faces the main method differed from 16 measured rises in resistivity of thin single-crystal films, of 6 elemental metals and nearly all from one laboratory, by 39% on average (12 too low), where our limit for passing is 50%, and gave about half of the one magnet's. It differed from 12 less certain values by a factor of 1.5 on average. An earlier study of this model missed a stricter limit on more films. Lines are unchecked. No compound has a firm check."], "members": [{"member": "Ni2Ga3 (space group P-3m1)", "r²SCAN": 21.2, "PBEsol": 21.0, "RPBE": 23.9}, {"member": "Ni5Ga3 (space group Cmmm)", "r²SCAN": 26.8, "PBEsol": 26.6, "RPBE": 29.9}], "agreement": {"margin": 0.2, "all methods": {"on_each_member's_sign": {"agree": 2, "disagree": 0}, "on_each_pair's_order": {"agree": 1, "disagree": 0}}, "PBEsol against r²SCAN": {"on_each_member's_sign": {"agree": 2, "disagree": 0}, "on_each_pair's_order": {"agree": 1, "disagree": 0}, "mean_difference": -0.2, "mean_absolute_difference_as_percent_of_the_mean_size": 0.8, "mean_absolute_difference_in_changes_between_members_as_percent_of_their_mean_size": 0.0}, "RPBE against r²SCAN": {"on_each_member's_sign": {"agree": 2, "disagree": 0}, "on_each_pair's_order": {"agree": 1, "disagree": 0}, "mean_difference": 2.9, "mean_absolute_difference_as_percent_of_the_mean_size": 12.1, "mean_absolute_difference_in_changes_between_members_as_percent_of_their_mean_size": 7.1}}}]}